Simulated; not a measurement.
{"formula": "LaRh6GeSb3", "space_group": "P-6m2", "property": "Mössbauer parameters", "of": {"nucleus": "121Sb"}, "method": {"name": "r²SCAN", "program": "dft", "known_error": "In our tests its isomer shifts missed 16 measured ones by 0.5 mm/s on average, and its quadrupole couplings missed 83 measured ones of various elements, three of them Sb's, by 10% in the median."}, "notes": ["The parameters are for atoms at rest. Velocities are for the γ ray of 37.13 keV. The coupling is eQVzz, for the ground level's tabulated quadrupole moment Q of −543 mb (Stone, IAEA, INDC(NDS)-0833, 2021).", "The isomer shift is against InSb, from the density at the nucleus by a straight line that is fitted to the measured shifts of 16 sites. In our tests that line put InSb itself at +0.47 mm/s, and not at zero. How well it ranks similar crystals hasn't been tested.", "Spin–orbit coupling is left out, which can move the gradients at and beside Sb. In our tests it moved some heavy elements' by next to nothing, and Bi's in Bi₂Se₃ by over half."], "structure": {"cell": {"a": 7.479, "c": 4.024}, "sites": [["La", "1a", 0, 0, 0], ["Rh", "3j", 0.529, 0.471, 0], ["Rh", "3k", 0.207, 0.793, 0.5], ["Ge", "1c", "1/3", "2/3", 0], ["Sb", "3k", 0.807, 0.193, 0.5]], "relaxed_in": "r²SCAN", "starting_structure": "a calculated one from the Open Quantum Materials Database"}, "values": {"sites": {"Sb": {"isomer_shift_mm_per_s": 1.81, "quadrupole_coupling_mm_per_s": -4.7, "Vzz_1e21_V_per_m2": 10.7, "asymmetry": 0.54, "Vzz_axis": "at right angles to c"}}}, "ground_state": {"method": "r²SCAN", "program": "dft", "energy_above_hull_meV_per_atom": 13, "magnetic_order": "none"}, "notes_on_the_results": {"notes": ["By Löwdin's projections, Sb's valence shell holds 1.49 s and 3.30 p electrons, of which the p orbital along the axis of Vzz holds 1.03 electrons, and the two across it 1.14 each on average. These counts move charge from anions to cations, so they compare only between sites with like neighbours, and to about 0.03 electron. In our tests an imbalance of under 0.2 electron followed the gradient poorly. In a few test crystals an s electron was worth about −19 mm/s of shift, and a p electron +1."]}, "run_times": {"this_property": ["r²SCAN single point with electric field gradients (11 atoms, 1,296 k-points): 20 s on 16 vCPUs (AMD EPYC).", "r²SCAN single point with electric field gradients (11 atoms, 588 k-points): 36 s on 4 vCPUs (AMD EPYC).", "r²SCAN single point (11 atoms, 588 k-points): 53 s on 4 vCPUs (AMD EPYC).", "Together these used 11 vCPU-minutes."]}}